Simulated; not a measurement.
{"title": "Diffusion of Na through TiAl₃, by Al vacancies", "series": ["Guests in TiAl₃, on the Al site", "Na in intermetallic compounds, on a host atom's site"], "method": "Plane-wave PAW DFT in our DFT code, in a neutral periodic cell of the ideal crystal, of fixed size, at 0 K, with no zero-point energy or spin–orbit coupling. The learned potential PET-MAD-S 1.6 proposed starting structures, and gives none of the values. r²SCAN relaxed them with quicker settings: a 2×2×2 k-mesh, a smearing of 0.2 eV, coarser grids, larger cores for a host's late metals, and plane waves that fade out around 390 eV. r²SCAN's energies are single points at those structures, on a 6×6×5 mesh (interpolated from a coarser one) with that cutoff at 390 eV and a search for lower electronic and magnetic states, and are extrapolated from a smearing of 0.1 eV to none. PBEsol, RPBE and optB86b-vdW gave single points on the coarse mesh, with spin only where r²SCAN has moments and with those structures stretched to each one's own lattice, and take r²SCAN's correction for the mesh.", "search": "The potential found 16 forms and tried 54 paths between them. r²SCAN then made 16 relaxations, screened the saddles that could matter by single points, and made 8 climbing-image elastic bands, from bent starts. No saddle's vibrations were calculated. The search allows one vacancy, within 5.2 Å of the guest, and at most one host atom on a wrong site, so it leaves out clusters of vacancies. This is diffusion through the perfect lattice, while in a real film grain boundaries are often much faster.", "definitions": "The migration barrier is the highest saddle of the lowest path found on which the guest can travel without end, over the defect's lowest form. The pair has to travel as a whole, so the vacancy must also get round the guest, or leave it and come back. A binding energy is positive where the two attract. The activation energies are the highest saddle over the lone guest on its site, with and without the cost of making the vacancy, and hold at low temperature while few guests are paired. But where a vacancy costs less than the binding energy, most guests on these sites are paired in equilibrium, so the one with equilibrium vacancies counts from the pair, and equals the migration barrier. Clusters aren't allowed for. A guest that prefers another sort of site has to pay that difference too. A removed host atom goes to a reservoir at either of two limits. Each is where the host meets that pure element (hexagonal close-packed Ti; face-centred cubic Al) or, if that comes first, where the other element's vacancies cost nothing. Each method has its own limits, which are named as in r²SCAN. These are outer bounds, which ignore antisites, the host's other compounds and any that the guest would form. A relaxation volume is by how much the defect would swell the crystal at a fixed shape (which the bulk modulus also assumes), and directions are on the conventional cell's three axes.", "known_errors": "Against measurements, the main method's activation energies with equilibrium vacancies, taken at a pure element's chemical potential or midway between the two and not at these records' narrower limits, were 51% off on average (2.25 eV, and at worst 101% too high, for Mo in MoSi₂) for 10 cases in TiC, ZrC, NbC, NiAl, MoSi₂, TiSi₂, CoSi₂ and TiN, and 9 were too high. That misses our mark for the values. The other functionals erred alike. The cell's size and the search's limits explain a part. The rest, which wasn't tested, is probably that real samples are off stoichiometry, and diffuse by clusters of defects or along boundaries. So diffusion in a real film may be many decades faster. The barrier wasn't checked apart from the other terms. In tests, a final mesh 1.6 times as dense moved 9 barriers by 0.01 eV on average (0.4% of their size, and 0.03 eV at most), and 21 vacancies' formation energies by 0.03 eV on average (1.4% of their size, and 0.13 eV at most). Cells of twice the size moved 14 barriers by 0.09 eV on average (3.0% of their size, and 0.39 eV at most), and 12 vacancies' formation energies by 0.07 eV on average (2.3% of their size, and 0.29 eV at most). VASP in our DFT code's place moved 7 barriers by 0.01 eV on average (0.3% of their size, and 0.02 eV at most), and 4 vacancies' formation energies by 0.01 eV on average (0.3% of their size, and 0.02 eV at most). The search can miss a lower path or form. Of 53 routes that a test searched again, twice as hard and with other potentials, 4 ended with a saddle or a resting form over 0.1 eV lower, and 2 with one that much higher, by up to 23% of the barrier. Binding energies are less sure in proportion. The denser mesh moved 7 of them by 0.03 eV on average (9% of their size, and 0.06 eV at most), and the larger cells moved 10 by 0.04 eV (10%, and 0.14 eV at most).", "doubts": ["Some of these results are doubtful; see the notes after them."], "host": {"name": "TiAl₃", "structure": "TiAl₃ type", "space_group": "I4/mmm (139)", "r²SCAN lattice constants, Å": [3.825, 3.825, 8.56], "r²SCAN bulk modulus, GPa": 115, "supercell": "108 sites, at least 11.48 Å from their images", "formation energy, eV per atom": {"r²SCAN": -0.43, "PBEsol": -0.4, "RPBE": -0.39, "optB86b-vdW": -0.4}, "r²SCAN mean Bader charges, e": {"Ti": 0.9, "Al": -0.3}, "r²SCAN chemical potentials, in eV from the pure elements'": {"Ti-rich": {"Ti": 0.0, "Al": -0.58}, "Al-rich": {"Ti": -1.74, "Al": 0.0}}}, "values": {"migration barrier, eV": {"r²SCAN": 1.16, "PBEsol": 0.97, "RPBE": 0.96, "optB86b-vdW": 0.95}, "vacancy's formation energy, eV": {"against pure Al": {"r²SCAN": 2.54, "PBEsol": 2.55, "RPBE": 2.28, "optB86b-vdW": 2.44}, "Ti-rich": {"r²SCAN": 1.97, "PBEsol": 2.02, "RPBE": 1.76, "optB86b-vdW": 1.9}, "Al-rich": {"r²SCAN": 2.54, "PBEsol": 2.55, "RPBE": 2.28, "optB86b-vdW": 2.44}}, "activation energy with equilibrium vacancies, eV": {"Ti-rich": {"r²SCAN": 3.08, "PBEsol": 2.91, "RPBE": 2.71, "optB86b-vdW": 2.75}, "Al-rich": {"r²SCAN": 3.66, "PBEsol": 3.45, "RPBE": 3.22, "optB86b-vdW": 3.29}}, "binding energy of the lowest pair, eV": {"r²SCAN": 0.04, "PBEsol": 0.07, "RPBE": 0.02, "optB86b-vdW": 0.1}, "activation energy at a fixed concentration of vacancies, eV": {"r²SCAN": 1.11, "PBEsol": 0.89, "RPBE": 0.95, "optB86b-vdW": 0.85}, "the path's highest hop that moves the guest": {"in which": "the guest moves 1.42 Å", "its top over the lowest pair, eV": {"r²SCAN": 0.18, "PBEsol": 0.17, "RPBE": 0.17, "optB86b-vdW": 0.2}}, "directions": "That barrier is for travel within the (0 0 1) plane or any equivalent. A vacancy that goes further than 5.2 Å from the guest wasn't tried, and might open more directions at that barrier.", "migration barrier in all three dimensions (an upper bound), eV": {"r²SCAN": 1.64, "PBEsol": 1.46, "RPBE": 1.39, "optB86b-vdW": 1.41}, "agreement": "r²SCAN, PBEsol, RPBE and optB86b-vdW put the migration barrier from 0.95 to 1.16 eV, a spread of 18% of r²SCAN's value."}, "rates": {"about": "Each is log₁₀ of a rate in s⁻¹, as ν exp(−E/kT) with that functional's energy. ν is 5.2 THz, the frequency in a sine-shaped well of the limiting hop's r²SCAN height, length and mass. That leaves out the entropy and the number of equivalent hops, which can add two or more decades, and an error of 0.1 eV is 0.75 decades at 400 °C.", "one pair's passages over the highest saddle": {"100 °C": {"r²SCAN": -2.9, "PBEsol": -0.3, "RPBE": -0.3, "optB86b-vdW": -0.1}, "400 °C": {"r²SCAN": 4.0, "PBEsol": 5.5, "RPBE": 5.5, "optB86b-vdW": 5.6}, "800 °C": {"r²SCAN": 7.3, "PBEsol": 8.2, "RPBE": 8.2, "optB86b-vdW": 8.3}}}, "the lowest form, in r²SCAN": {"form": "The guest is on a site of Al, 0.02 Å from its centre. Empty or shared site: Ti (4.3 Å from the guest). An atom of Ti (5.0 Å from the guest) stands on a site of Al.", "guest's nearest atoms' distances, Å": {"Ti": [2.81, 2.81, 2.81, 2.82], "Al": [2.89, 2.89, 2.89, 2.89, 2.91, 2.91, 2.91, 2.91]}, "guest's Bader charge, e": 0.71, "guest's Bader volume, Å³": 7.2, "guest's moment, μB": 0.0, "relaxation volume, Å³": 6.4, "atoms around the guest (x y z from it, Å)": "Ti -1.98 1.99 -0.02; Ti -1.98 -2.00 -0.03; Ti 2.00 1.98 -0.03; Ti 2.00 -1.99 -0.06; Al 0.00 -1.94 2.13; Al 1.95 0.00 2.14; Al -1.93 0.00 2.15; Al 0.01 1.94 2.15; Al -1.98 0.01 -2.13; Al -0.02 -1.98 -2.13; Al 0.00 1.99 -2.13; Al 1.98 0.02 -2.13"}, "the highest saddle, in r²SCAN": {"on a hop in which": "an atom of Al moves 2.61 Å", "that atom's nearest atoms' distances, Å": {"Ti": [2.63, 2.69, 3.37], "Al": [2.64, 2.72, 2.75, 3.0, 3.17, 3.39], "Na": [2.86]}, "guest's nearest atoms' distances, Å": {"Al": [2.77, 2.78, 2.86, 2.86, 2.88, 2.94, 2.96, 2.96], "Ti": [2.86, 2.94, 2.98, 2.99]}, "guest's moment, μB": 0.0, "relaxation volume, Å³": 7.5, "atoms around the guest (x y z from it, Å)": "Al 2.06 1.85 -0.01; Al -1.98 -1.95 0.02; Al 0.07 1.80 2.22; Ti 0.08 1.83 -2.20; Al -2.62 1.16 0.02; Al 2.01 -2.05 0.00; Ti -1.88 -0.13 2.26; Al 2.00 -0.11 -2.15; Al 0.07 -2.04 2.14; Al -1.89 -0.11 -2.28; Ti 2.03 -0.12 2.17; Ti 0.06 -2.05 -2.18"}, "path": {"about": "Energies here are r²SCAN's with the quicker settings, over form A, which is the lowest with the final ones. These hops can be repeated without end, and each round advances the guest by 1.91 Å along [1 0 0] on average.", "forms": {"A": {"energy, eV": 0.0, "form": "The guest is on a site of Al, 0.02 Å from its centre. Empty or shared site: Ti (4.3 Å from the guest). An atom of Ti (5.0 Å from the guest) stands on a site of Al."}, "B": {"energy, eV": 0.17, "form": "The guest is on a site of Al, 0.64 Å from its centre. Empty site: Al (2.1 Å from the guest)."}, "C": {"energy, eV": 0.86, "form": "The guest is on a site of Al, 0.01 Å from its centre. Empty site: Al (3.8 Å from the guest)."}}, "hops": [{"from": "B", "to": "C", "in which": "an atom of Al moves 2.61 Å", "top, eV": 1.18}, {"from": "C", "to": "B", "in which": "an atom of Al moves 2.61 Å", "top, eV": 1.18}, {"from": "B", "to": "B", "in which": "the guest moves 1.42 Å", "top, eV": 0.2}]}, "notes_on_the_results": {"doubts": ["A host atom's hop limits the path, and atoms can take wrong sites well under its top. Cycles with two host atoms on wrong sites weren't tried, so the barrier is an upper bound.", "The host's atoms are arranged otherwise in the lowest pair than round the lone vacancy. The other methods take r²SCAN's choice for each, which may itself make their binding energies differ."]}, "run_times": ["r²SCAN relaxation of the perfect supercell, in our DFT code (108 atoms): 36 s on 16 vCPUs (AMD EPYC).", "r²SCAN single points at the full cutoff, on the fine mesh with a search for lower electronic states, and on the coarse mesh, in our DFT code, 10 runs (107 to 108 atoms): 448 to 1,335 s each on 16 vCPUs (AMD EPYC).", "single points in PBEsol, RPBE, optB86b-vdW, in our DFT code, 4 runs (107 to 108 atoms): 55 to 1,540 s each on 8 vCPUs (AMD EPYC).", "relaxations of a reference crystal or molecule in each functional, in our DFT code, 8 runs (2 to 4 atoms): 5 to 43 s each on 8 vCPUs (AMD EPYC).", "a search for forms and paths with the learned potential PET-MAD-S 1.6, which only proposes structures (107 atoms): 354 s on 8 vCPUs (AMD EPYC).", "a stretch of the search for the lowest path, which is many r²SCAN relaxations and elastic bands, in our DFT code (107 atoms): 1,166 s on 16 vCPUs (AMD EPYC).", "a search for single sites' forms with the learned potential PET-MAD-S 1.6, which only proposes structures, 2 runs (107 to 108 atoms): 139 to 367 s each on 4 vCPUs (AMD EPYC, Intel Xeon).", "r²SCAN relaxations of one site, in our DFT code, 2 runs (107 to 108 atoms): 80 to 139 s each on 8 vCPUs (AMD EPYC)."]}